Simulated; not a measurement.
{"formula": "Ca2NiIrSn4", "space_group": "Amm2", "property": "orbital make-up of the electronic states", "method": {"name": "r²SCAN, with Löwdin's projections of the states", "program": "our DFT code", "known_error": "In our tests on 61 crystals, our DFT code and VASP agreed within 0.05 eV on a centre and 1 point on a share nine times in ten, but another choice of orbitals often changes a share by 10 to 60% of itself, and typically moves a centre by 0.1 eV, or by 0.3 for an early metal's d and 0.7 for a metal's p."}, "notes": ["Our DFT code projects the states on free atoms' orbitals, made orthogonal by Löwdin's method, and our own script averages over energy, so counts and shares are approximate.", "A shell's centre is the mean energy of the middle 80% of its filled states, over all its element's atoms, and its marks are the means around their 10% and 90% points. Its count includes its share of the bonds, so a formally empty shell has one too.", "Energies are from the Fermi level, and states are counted down to −12 eV, or −17 for Sn 5s and Sn 5p. A shell may have gaps between its marks, so its centre is a mean and needn't be a level. Weight in a distant band can pull a mark far out, and the centre too.", "Densities of states are of both spins, and are converged to about 5%, except beside narrow peaks and in dips. Those at the Fermi level are averaged over about 0.1 eV, so beside a steep edge they take in its tail.", "The rest of the states lies in shells that aren't named, such as most elements' outer s, or in no orbital, as between the atoms. Most metals' empty p shells aren't projected on, so their neighbours' counts and shares take in part of that weight.", "The empty d shell of Ca is projected on for the shares, and not for the counts.", "The d shell of Ca is wide enough to take in part of the neighbours' states, so its weight at the Fermi level can be too high.", "These states are calculated without spin–orbit coupling, which would split Ir 5d and Sn 5p."], "values": {"filled_shells": {"Ni 3d": {"electrons_per_atom": 9.0, "centre_eV": -1.95, "lower_mark_eV": -2.9, "upper_mark_eV": -1.1}, "Ir 5d": {"electrons_per_atom": 8.3, "centre_eV": -2.74, "lower_mark_eV": -4.7, "upper_mark_eV": -1.2}, "Sn 5s": {"electrons_per_atom": 1.5, "centre_eV": -7.71, "lower_mark_eV": -10.1, "upper_mark_eV": -2.8}, "Sn 5p": {"electrons_per_atom": 3.0, "centre_eV": -3.27, "lower_mark_eV": -7.0, "upper_mark_eV": -0.8}}, "states_at_the_fermi_level_per_eV_per_atom": 0.37, "mean_states_per_eV_per_atom_in_ranges_from_the_fermi_level": {"−1.5 to 0 eV": 0.53, "−0.3 to 0 eV": 0.38, "0 to 0.3 eV": 0.34, "0 to 1.5 eV": 0.37}, "shares_at_the_fermi_level_percent": {"Sn 5p": 38, "Ca 3d": 16, "Ir 5d": 15, "Ni 3d": 14, "Sn 5s": 10, "the rest": 7}, "states_at_the_fermi_level_per_eV_per_atom_of_its_element": {"Ca 3d": 0.24, "Ni 3d": 0.42, "Ir 5d": 0.44, "Sn 5s": 0.076, "Sn 5p": 0.28}}, "structure": {"cell": {"a": 7.447, "b": 4.292, "c": 10.977}, "sites": [["Ca", "2a", 0, 0, 0], ["Ca", "2b", 0.5, 0, 0.1293], ["Ni", "2a", 0, 0, 0.2739], ["Ir", "2b", 0.5, 0, 0.8534], ["Sn", "4c", 0.1985, 0, 0.7086], ["Sn", "4c", 0.2913, 0, 0.4141]], "relaxed_in": "r²SCAN", "starting_structure": "a calculated one from the Open Quantum Materials Database"}, "ground_state": {"method": "r²SCAN", "program": "our DFT code", "energy_above_hull_meV_per_atom": 11, "magnetic_order": "none"}, "notes_on_the_results": {"notes": ["Within 1.5 eV of the Fermi level the density of states, per eV and atom and averaged over about 0.1 eV, is highest (1.00) at the lower end of that range. Within 1.5 eV of the Fermi level it is lowest (0.23) at +0.95 eV."]}, "run_times": {"this_property": ["Our DFT code, r²SCAN single point with density of states, 2 runs (8 atoms, 405 k-points, 2,601-point k-mesh for the density of states): 47 to 52 s each on 16 vCPUs (AMD EPYC).", "Of these, the runs added for the analysis of the shells (methods run: r²SCAN) used 13 vCPU-minutes.", "Of these, the runs added for the analysis of the Fermi level (methods run: r²SCAN) used 14 vCPU-minutes.", "A calculation may also rest on runs that weren't added for it."]}}